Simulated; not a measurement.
{"title": "Diffusion of Au through ScAl, by Al vacancies", "series": ["Au in intermetallic compounds, on a host atom's site", "Guests in ScAl, on the Al site"], "method": "Plane-wave PAW DFT in our DFT code, in a neutral periodic cell of the ideal crystal, of fixed size, at 0 K, with no zero-point energy or spin–orbit coupling. The learned potential PET-OMat-S 1.0 proposed starting structures, and gives none of the values. r²SCAN relaxed them with quicker settings: a 2×2×2 k-mesh, a smearing of 0.2 eV, coarser grids, larger cores for a host's late metals, and plane waves that fade out around 390 eV. r²SCAN's energies are single points at those structures, on a 5×5×5 mesh (interpolated from a coarser one) with that cutoff at 450 eV and a search for lower electronic and magnetic states, and are extrapolated from a smearing of 0.1 eV to none. PBEsol, RPBE and optB86b-vdW gave single points on the coarse mesh, with spin only where r²SCAN has moments and with those structures stretched to each one's own lattice, and take r²SCAN's correction for the mesh.", "search": "The potential found 8 forms and tried 49 paths between them. r²SCAN then made 9 relaxations, screened the saddles that could matter by single points, and made 4 climbing-image elastic bands, from bent starts. No saddle's vibrations were calculated. The search allows one vacancy, within 6.1 Å of the guest, and at most one host atom on a wrong site, so it leaves out clusters of vacancies. This is diffusion through the perfect lattice, while in a real film grain boundaries are often much faster.", "definitions": "The migration barrier is the highest saddle of the lowest path found on which the guest can travel without end, over the defect's lowest form. The pair has to travel as a whole, so the vacancy must also get round the guest, or leave it and come back. A binding energy is positive where the two attract. The activation energies are the highest saddle over the lone guest on its site, with and without the cost of making the vacancy, and hold at low temperature while few guests are paired. But where a vacancy costs less than the binding energy, most guests on these sites are paired in equilibrium, so the one with equilibrium vacancies counts from the pair, and equals the migration barrier. Clusters aren't allowed for. A guest that prefers another sort of site has to pay that difference too. A removed host atom goes to a reservoir at either of two limits. Each is where the host meets that pure element (hexagonal close-packed Sc; face-centred cubic Al) or, if that comes first, where the other element's vacancies cost nothing. Each method has its own limits, which are named as in r²SCAN. These are outer bounds, which ignore antisites, the host's other compounds and any that the guest would form. A relaxation volume is by how much the defect would swell a free crystal, and directions are on the conventional cell's three axes.", "known_errors": "Against measurements, the main method's activation energies with equilibrium vacancies, taken at a pure element's chemical potential or midway between the two and not at these records' narrower limits, were 51% off on average (2.25 eV, and at worst 101% too high, for Mo in MoSi₂) for 10 cases in TiC, ZrC, NbC, NiAl, MoSi₂, TiSi₂, CoSi₂ and TiN, and 9 were too high. That misses our mark for the values. The other functionals erred alike. The cell's size and the search's limits explain a part. The rest, which wasn't tested, is probably that real samples are off stoichiometry, and diffuse by clusters of defects or along boundaries. So diffusion in a real film may be many decades faster. The barrier wasn't checked apart from the other terms. In tests, a final mesh 1.6 times as dense moved 9 barriers by 0.01 eV on average (0.4% of their size, and 0.03 eV at most), and 21 vacancies' formation energies by 0.03 eV on average (1.4% of their size, and 0.13 eV at most). Cells of twice the size moved 14 barriers by 0.09 eV on average (3.0% of their size, and 0.39 eV at most), and 12 vacancies' formation energies by 0.07 eV on average (2.3% of their size, and 0.29 eV at most). VASP in our DFT code's place moved 7 barriers by 0.01 eV on average (0.3% of their size, and 0.02 eV at most), and 4 vacancies' formation energies by 0.01 eV on average (0.3% of their size, and 0.02 eV at most). The search can miss a lower path or form. Of 53 routes that a test searched again, twice as hard and with other potentials, 4 ended with a saddle or a resting form over 0.1 eV lower, and 2 with one that much higher, by up to 23% of the barrier. Binding energies are less sure in proportion. The denser mesh moved 7 of them by 0.03 eV on average (9% of their size, and 0.06 eV at most), and the larger cells moved 10 by 0.04 eV (10%, and 0.14 eV at most).", "doubts": ["Some of these results are doubtful; see the notes after them."], "host": {"name": "ScAl", "structure": "CsCl type", "space_group": "Pm-3m (221)", "r²SCAN lattice constants, Å": [3.371, 3.371, 3.371], "r²SCAN bulk modulus, GPa": 81, "supercell": "108 sites, at least 14.3 Å from their images", "formation energy, eV per atom": {"r²SCAN": -0.49, "PBEsol": -0.47, "RPBE": -0.43, "optB86b-vdW": -0.48}, "r²SCAN mean Bader charges, e": {"Sc": 1.28, "Al": -1.28}, "r²SCAN chemical potentials, in eV from the pure elements'": {"Sc-rich": {"Sc": 0.0, "Al": -0.98}, "Al-rich": {"Sc": -0.98, "Al": 0.0}}}, "values": {"migration barrier, eV": {"r²SCAN": 2.77, "PBEsol": 2.62, "RPBE": 2.42, "optB86b-vdW": 2.49}, "vacancy's formation energy, eV": {"against pure Al": {"r²SCAN": 1.44, "PBEsol": 1.51, "RPBE": 1.24, "optB86b-vdW": 1.44}, "Sc-rich": {"r²SCAN": 0.45, "PBEsol": 0.58, "RPBE": 0.38, "optB86b-vdW": 0.49}, "Al-rich": {"r²SCAN": 1.44, "PBEsol": 1.51, "RPBE": 1.24, "optB86b-vdW": 1.44}}, "activation energy with equilibrium vacancies, eV": {"Sc-rich": {"r²SCAN": 3.02, "PBEsol": 3.0, "RPBE": 2.65, "optB86b-vdW": 2.82}, "Al-rich": {"r²SCAN": 4.0, "PBEsol": 3.93, "RPBE": 3.51, "optB86b-vdW": 3.77}}, "binding energy of the lowest pair, eV": {"r²SCAN": 0.2, "PBEsol": 0.2, "RPBE": 0.14, "optB86b-vdW": 0.17}, "activation energy at a fixed concentration of vacancies, eV": {"r²SCAN": 2.57, "PBEsol": 2.42, "RPBE": 2.27, "optB86b-vdW": 2.33}, "r²SCAN binding energy of a pair 5.84 Å apart, partly with the quicker settings, eV": 0.01, "the path's highest hop that moves the guest": {"in which": "the guest moves 2.16 Å", "its top over the lowest pair, eV": {"r²SCAN": 1.86, "PBEsol": 1.81, "RPBE": 1.61, "optB86b-vdW": 1.72}}, "directions": "That barrier is for travel in all three dimensions.", "agreement": "r²SCAN, PBEsol, RPBE and optB86b-vdW put the migration barrier from 2.42 to 2.77 eV, a spread of 13% of r²SCAN's value."}, "rates": {"about": "Each is log₁₀ of a rate in s⁻¹, as ν exp(−E/kT) with that functional's energy. ν is 6.5 THz, the frequency in a sine-shaped well of the limiting hop's r²SCAN height, length and mass. That leaves out the entropy and the number of equivalent hops, which can add two or more decades, and an error of 0.1 eV is 0.75 decades at 400 °C.", "one pair's passages over the highest saddle": {"100 °C": {"r²SCAN": -24.6, "PBEsol": -22.6, "RPBE": -19.8, "optB86b-vdW": -20.9}, "400 °C": {"r²SCAN": -7.9, "PBEsol": -6.8, "RPBE": -5.3, "optB86b-vdW": -5.8}, "800 °C": {"r²SCAN": -0.2, "PBEsol": 0.5, "RPBE": 1.5, "optB86b-vdW": 1.1}}}, "the lowest form, in r²SCAN": {"form": "The guest is on a site of Al, 0.11 Å from its centre. Empty site: Al (3.5 Å from the guest).", "guest's nearest atoms' distances, Å": {"Sc": [2.85, 2.86, 2.86, 2.86, 2.95, 2.95, 2.96, 2.96], "Al": [3.21, 3.4, 3.41, 3.42, 3.43]}, "guest's Bader charge, e": -2.23, "guest's Bader volume, Å³": 32.0, "guest's moment, μB": 0.0, "relaxation volume, Å³": -2.2, "atoms around the guest (x y z from it, Å)": "Sc 1.69 1.55 -1.69; Sc -1.71 1.55 -1.69; Sc 1.69 1.55 1.71; Sc -1.70 1.55 1.71; Sc 1.63 -1.84 -1.63; Sc -1.64 -1.84 -1.63; Sc 1.63 -1.84 1.65; Sc -1.64 -1.83 1.65; Al -0.01 3.21 0.01; Al -0.01 -0.13 -3.40; Al 3.40 -0.14 0.01; Al -3.42 -0.14 0.01; Al -0.01 -0.14 3.43"}, "the highest saddle, in r²SCAN": {"on a hop in which": "an atom of Al moves 3.39 Å", "that atom's nearest atoms' distances, Å": {"Sc": [2.65, 2.65, 2.66, 2.66]}, "guest's nearest atoms' distances, Å": {"Sc": [2.84, 2.84, 2.85, 2.85, 2.97, 2.98, 3.01, 3.02], "Al": [3.09, 3.34, 3.41, 3.45, 3.49]}, "guest's Bader charge, e": -2.14, "guest's Bader volume, Å³": 31.0, "guest's moment, μB": 0.0, "relaxation volume, Å³": 10.0, "atoms around the guest (x y z from it, Å)": "Sc -1.47 1.77 1.65; Sc -1.48 -1.66 1.76; Sc -1.47 1.77 -1.68; Sc -1.48 -1.65 -1.78; Sc 1.96 1.56 1.60; Sc 1.96 1.56 -1.63; Sc 1.73 -1.67 1.81; Sc 1.72 -1.67 -1.83; Al -3.09 0.00 -0.01; Al 0.14 -3.34 -0.01; Al 0.33 3.40 -0.01; Al 0.18 0.14 3.45; Al 0.18 0.14 -3.48"}, "path": {"about": "Energies here are r²SCAN's with the quicker settings, over form A, which is the lowest with the final ones. These hops can be repeated without end, and each round advances the guest by 1.95 Å along [1 -1 1] on average.", "forms": {"A": {"energy, eV": 0.0, "form": "The guest is on a site of Al, 0.11 Å from its centre. Empty site: Al (3.5 Å from the guest)."}, "B": {"energy, eV": 0.21, "form": "The guest is on a site of Al, 0.07 Å from its centre. Empty site: Al (4.7 Å from the guest)."}, "C": {"energy, eV": 0.71, "form": "The guest is on a site of Al, 0.34 Å from its centre. Empty or shared site: Sc (2.6 Å from the guest). An atom of Sc (2.8 Å from the guest) stands on a site of Al."}, "D": {"energy, eV": 1.83, "form": "The guest is on a site of Sc, 0.44 Å from its centre. Empty or shared site: Al (2.5 Å from the guest). An atom of Sc (2.8 Å from the guest) stands on a site of Al."}}, "hops": [{"from": "A", "to": "B", "in which": "an atom of Al moves 3.39 Å", "top, eV": 2.75}, {"from": "B", "to": "A", "in which": "an atom of Al moves 3.39 Å", "top, eV": 2.75}, {"from": "A", "to": "C", "in which": "an atom of Sc moves 2.2 Å", "top, eV": 0.86}, {"from": "C", "to": "D", "in which": "the guest moves 2.16 Å", "top, eV": 1.84}, {"from": "D", "to": "D", "in which": "an atom of Sc moves 3.5 Å", "top, eV": 2.35}, {"from": "D", "to": "C", "in which": "the guest moves 2.16 Å", "top, eV": 1.84}, {"from": "C", "to": "A", "in which": "an atom of Sc moves 2.2 Å", "top, eV": 0.86}]}, "notes_on_the_results": {"doubts": ["With the highest saddle the whole cell distorts (its far half by 0.11 Å), so that energy may depend much on the cell's size.", "A host atom's hop limits the path, and atoms can take wrong sites well under its top. Cycles with two host atoms on wrong sites weren't tried, so the barrier is an upper bound."]}, "run_times": ["r²SCAN relaxation of the perfect supercell, in our DFT code (108 atoms): 83 s on 16 vCPUs (AMD EPYC).", "r²SCAN single points at the full cutoff, on the fine mesh with a search for lower electronic states, and on the coarse mesh, in our DFT code, 6 runs (107 to 108 atoms): 31 to 62 s each on one H100.", "single points in PBEsol, RPBE, optB86b-vdW, in our DFT code, 4 runs (107 to 108 atoms): 9 to 46 s each on one H100.", "relaxations of a reference crystal or molecule in each functional, in our DFT code, 8 runs (1 to 2 atoms): 5 to 20 s each on 8 vCPUs (AMD EPYC, Intel Xeon).", "a search for forms and paths with the learned potential PET-OMat-S 1.0, which only proposes structures (107 atoms): 376 s on 8 vCPUs (Intel Xeon).", "a stretch of the search for the lowest path, which is many r²SCAN relaxations and elastic bands, in our DFT code (107 atoms): 96 s on one H100.", "a search for single sites' forms with the learned potential PET-OMat-S 1.0, which only proposes structures, 2 runs (107 to 108 atoms): 52 to 127 s each on 4 vCPUs (AMD EPYC, Intel Xeon).", "r²SCAN relaxations of one site, in our DFT code, 2 runs (107 to 108 atoms): 117 to 120 s each on 8 vCPUs (AMD EPYC)."]}